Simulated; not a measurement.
{"material": "amorphous SiO₂/largely crystalline HfO₂ with an oxide layer of 50% Na and 50% Ti", "family": "dipole layers between amorphous silica and largely crystalline hafnia", "design": {"dopant": "Ti", "codopant": "Na", "share": 50}, "added_cations_1e14_per_cm2": {"Na": 3.63, "Ti": 3.63}, "method": "Learned potentials made this structure. NEP89 quenched the two films, and PET-MAD relaxed them, and then, with every mass set to 25 u, melted the middle of the stack at 5000 K, held it at 3200 K for 4.5 ps, cooled it to 1400 K in 9 ps and then to 100 K, and relaxed it. r²SCAN at 500 eV (PAW, Γ point, dipole correction) then relaxed it for up to 12 steps, towards 0.12 eV/Å. Atoms tagged 0 stayed where the potentials put them, and those tagged 2 moved as one body. The undoped stacks' and crystalline oxides' values were calculated beforehand in the DFT code, with the same PAW files. A threshold shift is the vacuum step of a blank, which is the same stack with a layer of HfO₂, less this stack's.", "check_against_measurements": "This method missed its check: for six elements, differences between mean shifts were 0.32 V off, where 0.25 was allowed and predicting no change gives 0.44. That supports a large change's direction, and not its size. The other quantities are unchecked. No measured shift was compared for Na. Measured with Ti alone, in other stacks: about +0.25 V for 1 nm of its oxide (Maeng et al., Applied Physics Letters 96, 082905, 2010).", "limits": "There is no silicon channel, gate metal or fixed charge, and the layer was put at the interface by hand. The potentials have no explicit long-range electrostatics. PET-MAD's energies favour large dipoles more than r²SCAN's do, so it probably exaggerates differences between layers. The slab's free faces can set its gap. The melt's height is fixed by an assumed volume for each oxide, which the added thickness mostly repeats.", "note": "This is one small glass. Its step scatters from glass to glass by 0.6 to 1.2 V, depending on the layer, so only the mean of many is a prediction. A state's shares are as the DFT code divides it among the atoms, and another division would give other shares.", "zero_of_the_shifts": "The blank only adds HfO₂ to HfO₂, which should shift nothing, yet its vacuum step lies 0.26 ± 0.05 V from that of the stack with no layer, for an unknown cause. So the zero of these shifts is unsure by about that much, and those from the blank were mostly more negative than the measured ones.", "threshold_shift_of_all_cells_V": {"mean": -0.97, "standard_error": 0.075, "cells": 127, "mean_from_the_stack_with_no_layer": -0.704}, "r2SCAN": {"vacuum_step_hafnia_less_silica_eV": -0.133, "slab_gap_eV": 3.323, "highest_filled_state_shares": {"O": 0.95, "Si": 0.0, "Hf": 0.05, "Na": 0.0, "Ti": 0.0}, "lowest_empty_state_shares": {"O": 0.2, "Si": 0.01, "Hf": 0.02, "Na": 0.0, "Ti": 0.76}, "threshold_shift_V": -1.87, "largest_force_left_eV_per_angstrom": 0.092, "dopants": {"Na": {"effective_coordination_number": 4.3, "oxygen_bond_angstrom": 2.396, "share_of_its_oxygens_on_Si": 0.56, "share_of_its_oxygens_on_Hf": 0.44}, "Ti": {"effective_coordination_number": 4.58, "oxygen_bond_angstrom": 1.876, "share_of_its_oxygens_on_Si": 0.33, "share_of_its_oxygens_on_Hf": 0.67}}, "Si_O_Si_bridges": 44, "oxygens_on_one_Si": 8, "O_O_bonds": 0}, "structure_from_the_learned_potentials": {"cell_angstrom": [10.5, 10.5, 29.0], "elements": "O O Si O Si Si Si O O O O Si O O O O O O O Si O Si O Si O Si Si O O Si O Si O O O O O Si O O Si O Si Si O O Si O O O O Si Si O O O Si O Si O O O O O O O O Si O Si Si O Hf O O Hf O Hf O O Hf O Hf O O O O O Hf Hf O O Hf O O O O Hf O O Hf O O O O O O O Hf Hf O O O O Hf O Hf O Hf Hf O O Hf Hf Hf O O Hf O O Hf O Hf O O O O Hf O Hf O O O O Na O O O Na Ti O O O O Ti Na Ti Ti O Na O O", "tags": "011100011011011010010101011011011011110001000101111110110001100010011101221111111222212112211211212112111122122121222221122211212222211122112121111111111111111111", "positions_angstrom": [[1.367, 3.552, 9.148], [0.106, 4.878, 13.967], [6.701, 5.149, 9.704], [5.048, 4.592, 12.877], [2.68, 0.043, 7.352], [1.785, 3.06, 7.651], [7.221, 2.867, 6.036], [5.101, 10.243, 13.348], [6.948, 1.56, 13.914], [1.906, 1.447, 7.584], [6.639, 8.477, 11.293], [5.345, 7.524, 11.338], [5.672, 4.278, 8.74], [0.489, 3.226, 11.613], [4.871, 7.166, 12.821], [3.459, 10.0, 8.698], [2.976, 3.449, 13.742], [0.466, 3.497, 6.726], [2.461, 7.602, 8.678], [2.226, 2.195, 14.435], [6.526, 1.433, 5.635], [1.174, 8.674, 13.477], [8.234, 2.994, 7.388], [7.464, 9.73, 10.725], [9.153, 5.465, 6.659], [5.548, 5.939, 13.685], [8.437, 2.253, 13.963], [6.089, 9.77, 6.869], [6.838, 0.546, 11.448], [5.966, 0.977, 12.757], [8.081, 5.749, 8.977], [0.071, 9.776, 10.874], [3.148, 3.578, 11.111], [5.876, 3.805, 6.249], [0.956, 7.1, 13.267], [1.177, 9.233, 11.929], [5.702, 6.244, 10.409], [1.614, 3.984, 10.712], [10.291, 7.312, 7.972], [7.688, 7.738, 7.447], [4.943, 3.433, 7.56], [9.46, 1.49, 12.983], [8.811, 6.591, 7.779], [9.366, 3.856, 6.506], [3.839, 0.305, 6.205], [4.006, 8.38, 10.814], [5.399, 0.698, 6.601], [1.348, 5.469, 11.331], [9.347, 5.784, 11.938], [7.116, 6.017, 13.206], [9.011, 9.494, 11.15], [0.33, 5.752, 12.627], [8.009, 4.964, 12.361], [5.242, 8.067, 8.659], [7.318, 4.366, 10.995], [1.593, 1.364, 13.143], [3.756, 8.474, 9.23], [8.5, 3.417, 5.117], [6.584, 8.789, 8.036], [4.823, 2.046, 12.287], [0.002, 9.4, 14.254], [1.533, 9.385, 7.056], [3.312, 3.668, 7.349], [7.314, 9.8, 9.085], [4.841, 9.747, 16.311], [0.505, 9.265, 9.449], [5.182, 1.82, 7.792], [0.324, 1.753, 12.198], [8.216, 3.726, 13.378], [4.014, 3.451, 12.496], [1.046, 8.33, 8.235], [0.354, 0.861, 10.859], [8.37, 9.534, 22.349], [4.872, 0.47, 23.876], [8.302, 6.74, 19.968], [1.437, 10.393, 18.544], [1.35, 9.188, 20.245], [4.854, 5.224, 18.649], [3.232, 6.406, 18.15], [6.54, 9.182, 18.335], [10.09, 2.452, 19.79], [10.117, 5.402, 22.067], [1.366, 4.283, 22.353], [3.12, 0.146, 22.064], [3.118, 5.393, 22.058], [8.909, 2.129, 15.506], [10.12, 0.151, 22.056], [0.137, 3.263, 17.953], [1.504, 5.171, 18.446], [6.62, 6.869, 23.449], [1.368, 0.468, 23.877], [1.128, 2.678, 15.476], [4.786, 10.408, 18.456], [1.365, 2.91, 23.827], [3.228, 3.904, 18.267], [8.441, 3.954, 20.046], [4.865, 2.912, 23.831], [8.193, 5.239, 18.44], [3.118, 2.868, 21.871], [9.486, 7.252, 15.685], [6.552, 2.546, 19.756], [8.367, 5.722, 23.883], [4.816, 9.255, 20.199], [1.332, 3.931, 20.185], [1.459, 6.642, 19.965], [9.891, 0.915, 18.353], [10.118, 8.125, 21.87], [6.619, 8.123, 21.866], [6.608, 7.83, 19.78], [10.12, 6.872, 23.455], [4.869, 5.72, 23.872], [6.473, 3.885, 18.213], [10.12, 2.875, 21.869], [3.085, 1.12, 18.189], [3.12, 6.867, 23.446], [3.119, 8.119, 21.862], [10.12, 1.618, 23.451], [6.621, 0.15, 22.059], [6.62, 1.616, 23.454], [3.074, 2.528, 19.732], [8.233, 1.426, 20.006], [8.37, 0.468, 23.877], [1.369, 9.533, 22.348], [3.119, 1.616, 23.455], [10.174, 7.663, 19.755], [4.881, 3.993, 20.26], [8.368, 8.164, 23.822], [3.127, 7.805, 19.761], [4.868, 8.161, 23.82], [8.371, 2.91, 23.825], [4.868, 4.279, 22.352], [6.62, 5.398, 22.061], [8.369, 4.285, 22.354], [1.34, 1.378, 19.995], [3.08, 9.135, 18.265], [0.148, 8.692, 18.053], [1.371, 8.162, 23.821], [4.87, 9.533, 22.348], [4.842, 1.441, 19.947], [9.984, 9.116, 16.178], [1.371, 5.721, 23.878], [0.829, 0.271, 16.507], [6.614, 2.871, 21.874], [5.233, 6.108, 15.21], [3.189, 10.491, 11.703], [6.569, 1.151, 18.138], [4.879, 6.688, 20.073], [8.717, 4.75, 16.538], [6.522, 7.864, 16.294], [10.416, 1.933, 16.633], [6.532, 6.435, 18.149], [2.611, 8.902, 14.239], [1.217, 5.547, 16.458], [3.36, 1.236, 15.058], [10.105, 5.555, 15.669], [3.086, 6.612, 15.732], [3.974, 10.056, 14.846], [8.045, 0.005, 18.579], [8.38, 9.989, 16.768], [6.753, 2.603, 16.356], [8.442, 9.276, 20.048], [10.09, 5.992, 18.491]]}, "structure_after_r2SCAN": {"cell_angstrom": [10.5, 10.5, 29.0], "elements": "O O Si O Si Si Si O O O O Si O O O O O O O Si O Si O Si O Si Si O O Si O Si O O O O O Si O O Si O Si Si O O Si O O O O Si Si O O O Si O Si O O O O O O O O Si O Si Si O Hf O O Hf O Hf O O Hf O Hf O O O O O Hf Hf O O Hf O O O O Hf O O Hf O O O O O O O Hf Hf O O O O Hf O Hf O Hf Hf O O Hf Hf Hf O O Hf O O Hf O Hf O O O O Hf O Hf O O O O Na O O O Na Ti O O O O Ti Na Ti Ti O Na O O", "tags": "011100011011011010010101011011011011110001000101111110110001100010011101221111111222212112211211212112111122122121222221122211212222211122112121111111111111111111", "positions_angstrom": [[1.367, 3.552, 9.148], [0.131, 4.573, 13.942], [6.71, 5.124, 9.717], [4.949, 4.487, 12.788], [2.68, 0.043, 7.352], [1.785, 3.06, 7.651], [7.221, 2.867, 6.036], [5.069, 10.055, 13.302], [6.884, 1.388, 13.91], [1.906, 1.447, 7.584], [6.634, 8.408, 11.274], [5.332, 7.472, 11.338], [5.672, 4.278, 8.74], [0.406, 3.106, 11.572], [4.853, 7.076, 12.805], [3.459, 10.0, 8.698], [2.978, 3.26, 13.831], [0.466, 3.497, 6.726], [2.461, 7.602, 8.678], [2.224, 1.972, 14.468], [6.526, 1.433, 5.635], [1.08, 8.469, 13.474], [8.234, 2.994, 7.388], [7.444, 9.677, 10.723], [9.153, 5.465, 6.659], [5.454, 5.794, 13.649], [8.386, 2.057, 13.951], [6.089, 9.77, 6.869], [6.792, 0.478, 11.433], [5.9, 0.822, 12.751], [8.081, 5.749, 8.977], [0.044, 9.673, 10.894], [3.058, 3.397, 11.159], [5.876, 3.805, 6.249], [0.972, 6.874, 13.344], [1.1, 9.023, 11.928], [5.694, 6.206, 10.396], [1.562, 3.88, 10.735], [10.291, 7.312, 7.972], [7.688, 7.738, 7.447], [4.943, 3.433, 7.56], [9.41, 1.34, 12.934], [8.811, 6.591, 7.779], [9.366, 3.856, 6.506], [3.839, 0.305, 6.205], [4.003, 8.348, 10.81], [5.399, 0.698, 6.601], [1.3, 5.35, 11.354], [9.309, 5.658, 12.031], [7.04, 5.84, 13.235], [8.981, 9.416, 11.136], [0.303, 5.561, 12.683], [7.968, 4.82, 12.399], [5.242, 8.067, 8.659], [7.316, 4.298, 10.979], [1.568, 1.241, 13.129], [3.756, 8.474, 9.23], [8.5, 3.417, 5.117], [6.584, 8.789, 8.036], [4.76, 1.896, 12.306], [-0.155, 9.116, 14.22], [1.533, 9.385, 7.056], [3.312, 3.668, 7.349], [7.314, 9.8, 9.085], [4.749, 9.38, 16.277], [0.505, 9.265, 9.449], [5.182, 1.82, 7.792], [0.293, 1.647, 12.202], [8.166, 3.544, 13.38], [3.945, 3.292, 12.528], [1.046, 8.33, 8.235], [0.387, 0.739, 10.886], [8.229, 8.896, 22.316], [4.731, -0.168, 23.843], [8.156, 6.15, 19.932], [1.318, 9.826, 18.512], [1.218, 8.591, 20.196], [4.72, 4.648, 18.634], [3.114, 5.84, 18.134], [6.404, 8.634, 18.328], [9.949, 1.872, 19.764], [9.977, 4.764, 22.035], [1.225, 3.645, 22.32], [2.979, -0.492, 22.032], [2.978, 4.756, 22.025], [8.869, 1.773, 15.465], [9.979, -0.486, 22.024], [0.015, 2.752, 17.944], [1.366, 4.613, 18.433], [6.479, 6.232, 23.417], [1.227, -0.17, 23.844], [1.092, 2.313, 15.52], [4.657, 9.856, 18.454], [1.225, 2.272, 23.794], [3.084, 3.336, 18.251], [8.307, 3.351, 19.99], [4.724, 2.274, 23.798], [8.048, 4.686, 18.401], [2.977, 2.23, 21.838], [9.437, 6.819, 15.62], [6.424, 1.967, 19.72], [8.226, 5.084, 23.85], [4.668, 8.643, 20.164], [1.191, 3.331, 20.157], [1.316, 6.064, 19.927], [9.724, 0.404, 18.274], [9.978, 7.487, 21.837], [6.478, 7.485, 21.834], [6.462, 7.239, 19.747], [9.979, 6.234, 23.422], [4.728, 5.083, 23.839], [6.346, 3.32, 18.171], [9.979, 2.238, 21.836], [2.957, 0.561, 18.167], [2.979, 6.229, 23.413], [2.978, 7.482, 21.829], [9.98, 0.98, 23.418], [6.48, -0.487, 22.026], [6.479, 0.978, 23.422], [2.938, 1.949, 19.707], [8.092, 0.811, 19.996], [8.23, -0.169, 23.844], [1.228, 8.896, 22.316], [2.979, 0.979, 23.422], [10.029, 7.104, 19.707], [4.747, 3.376, 20.218], [8.228, 7.526, 23.79], [2.994, 7.223, 19.727], [4.728, 7.524, 23.787], [8.23, 2.272, 23.792], [4.728, 3.641, 22.319], [6.479, 4.76, 22.028], [8.229, 3.648, 22.322], [1.189, 0.787, 19.951], [2.955, 8.563, 18.213], [-0.011, 8.179, 17.997], [1.231, 7.524, 23.788], [4.73, 8.895, 22.316], [4.714, 0.845, 19.925], [9.848, 8.688, 16.136], [1.23, 5.083, 23.846], [0.746, -0.199, 16.485], [6.473, 2.234, 21.841], [5.089, 5.912, 15.163], [3.092, 10.361, 11.799], [6.444, 0.597, 18.11], [4.747, 6.08, 20.066], [8.583, 4.304, 16.484], [6.435, 7.466, 16.296], [10.355, 1.472, 16.605], [6.384, 5.883, 18.106], [2.52, 8.776, 14.182], [1.125, 5.067, 16.464], [3.372, 0.991, 15.034], [10.016, 5.118, 15.682], [2.958, 6.278, 15.826], [3.947, 9.792, 14.809], [7.917, -0.557, 18.562], [8.2, 9.451, 16.699], [6.647, 2.009, 16.334], [8.326, 8.676, 20.002], [9.948, 5.459, 18.442]]}, "run_times": ["melt and quench of 2 cells with the learned potential PET-MAD, 64 runs (162 atoms): 1,758 to 5,861 s each on 4 vCPUs (AMD EPYC, Intel Xeon).", "r²SCAN relaxation, 127 runs (162 atoms): 90 to 885 s each on 16 vCPUs (AMD EPYC, Intel Xeon).", "HSE06 single point, 4 runs (162 atoms): 445 to 780 s each on 16 vCPUs (AMD EPYC, Intel Xeon)."]}